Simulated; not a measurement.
{"film": "amorphous La₂O₃", "guest": "Sb", "method": "Plane-wave PAW DFT in our DFT code, at Γ, in fixed periodic cells with one added atom of the guest. Many starts were proposed by a learned potential, and r²SCAN found every structure here, with a cutoff of 330 eV, coarse grids and a held total spin. Energies are single points at those structures, with a free spin and the program's search for lower electronic states, in r²SCAN, r²SCAN+rVV10 and PBEsol at 570 eV, and in HSE06 and DD-PBE0 at 510 eV. (The cutoffs are smooth, and the program's warnings quote their upper ends, 10% higher.) Another method may prefer another site, spin or path than r²SCAN's. DD-PBE0 is PBE0 with 1/ε∞ of exact exchange, here 0.24. A full shell with a wide gap was tested for a magnetic state only in r²SCAN. There is no spin–orbit coupling, and no thermal or zero-point term. A cell's highest filled and lowest empty Kohn–Sham levels are given where they lie at the guest, shifted for its images, which can put them outside the gap.", "cells": "The film is modelled by 6 periodic cells, with no surface, which were chosen from 9 for a low energy and a wide gap. First the learned potential PET-MAD-S 1.6 quenched them from the melt at a median rate of about 400 K/ps, with springs to keep hot anions from pairing. r²SCAN, in an earlier build of our DFT code, then aged each by keeping whichever of over 100 local disturbances lowered it, and r²SCAN+rVV10 relaxed it to zero stress. This record uses 1 of them. Cell 2 is left out, as its film partly crystallised during the searches. Cell 3 is left out, as its film partly crystallised during the searches.", "check_against_measurements": "We found no measured energy of solution or charge level to check these against. Ten ions' bonds in silica, two silicate glasses and As₂Se₃ were a mean of 3.7% from those in X-ray absorption, and mostly too long, which missed our mark of 3%. The measured ions have compensating charges nearby, which these lack, and six are in a glass of another composition.", "known_errors": "Cells scatter by a median 0.14 eV, and in 10 trials another seed's first search moved the stablest energy by a mean of 0.15 eV (each about 6% of a typical one), and at worst by 0.65 eV. In cells four times as large, 9 energies at charge +1 moved by a mean of 0.02 eV (about 1%), 16 at +2 by 0.10 eV (2%), and 10 at higher charges by 0.25 eV (5%), and at worst by 0.53 eV. About a tenth of charged sites have a potential that is centred away from the guest, and can be further off. VASP's r²SCAN, at the same structures, differed from 21 energies of solution by a mean of 0.04 eV (1.5%). A search twice as hard found a site over 0.1 eV lower for 16 of 81 charges, and ended that much higher for 3. Real films have rarer and deeper sites, and other defects, than a few small cells do, and their density may differ.", "film_alone": {"atoms_in_a_cell": {"La": 42, "O": 63}, "density_g_per_cm3": 6.28, "r²SCAN_permittivity_at_Γ_as_a_median_of_three_cells": {"static": 26.45, "optical": 4.24}, "gap_at_Γ_eV": {"r²SCAN": 3.87, "r²SCAN+rVV10": 3.78, "PBEsol": 3.37, "HSE06": 4.91, "DD-PBE0": 5.56}}, "definitions": "An energy of solution is that of moving one atom from its own crystal (rhombohedral Sb, relaxed in each semilocal method on a dense mesh), or from the vacuum, to the lowest site found in a cell. Any electrons go to or from the middle of that method's gap. A real contact sets another Fermi level, and each eV higher adds the charge × 1 eV, so a negative energy needn't mean that the metal dissolves. A charge is the whole cell's, and needn't be the guest's oxidation state. Its images are corrected by Kumagai and Oba's scheme. Charges from −1 to +5 were tried. A learned potential relaxed over 100 starts in a cell, in its voids and its bonds, and at each charge r²SCAN relaxed the lowest few and some others. In cell 2 r²SCAN also started from low sites found there for Rh, Bi and In. In cell 3 r²SCAN also started from low sites found there for Ge and Al. The guest replaces no atom, so a slow reaction with the film could end lower. A charge has values only if r²SCAN leaves no loose electron, hole or spin in the film in at least half of the cells, though the film's own bonds may take up or give a pair of electrons. A level under 0 or over the gap lies in a band. Two of the film's atoms count as bonded up to 0.33 Å over their covalent radii's sum, unless both are Si, Ge, B or P and they share two or more N, O or C neighbours. A bond is listed as broken or made only if their distance also changes by over 0.5 Å, and a metal's contacts with metals, Si or Ge aren't listed.", "stablest_charge_at_mid-gap": {"r²SCAN": "+3", "r²SCAN+rVV10": "+3", "PBEsol": "+3", "HSE06": "+3", "DD-PBE0": "+3"}, "its_mean_energy_of_solution_eV": {"from_its_crystal": {"r²SCAN": 0.63, "r²SCAN+rVV10": 0.27, "PBEsol": 0.39}, "from_the_free_atom": {"r²SCAN": -1.91, "r²SCAN+rVV10": -2.52, "PBEsol": -2.71, "HSE06": -2.41, "DD-PBE0": -2.44}}, "references'_moments_μB": {"the_free_atom": 3.0}, "mean_charge_levels_over_the_valence_edge_eV": {"r²SCAN": {"+5/+3": 1.27, "+3/−1": 2.05}, "r²SCAN+rVV10": {"+5/+3": 1.25, "+3/−1": 2.03}, "PBEsol": {"+5/+3": 0.95, "+3/+1": 1.77, "+1/−1": 1.85}, "HSE06": {"+5/+3": 1.99, "+3/+1": 2.78, "+1/−1": 2.78}, "DD-PBE0": {"+5/+3": 2.31, "+3/−1": 3.11}}, "methods_agree_on": {"the_stablest_charge": true, "the_sign_from_its_crystal": true, "the_sign_from_the_free_atom": true}, "by_charge": {"−1": {"mean_from_its_crystal_eV": {"r²SCAN": 1.09, "r²SCAN+rVV10": 0.84, "PBEsol": 0.9}, "mean_from_the_free_atom_eV": {"r²SCAN": -1.45, "r²SCAN+rVV10": -1.95, "PBEsol": -2.2, "HSE06": -1.11, "DD-PBE0": -1.12}, "r²SCAN_lowest_sites": {"cell 1": {"charge_correction_in_that_eV": 0.06, "film's_bonds_changed": {"broken": {"La–O": 7}, "made": {"La–O": 6}}, "neighbours_Å": "O 2.12, La 3.29, La 3.48, La 3.60, La 3.72, La 3.72", "guest's_Bader_charge_e": -0.58, "cell's_moment_μB": 0, "highest_filled_level": {"over_the_film's_valence_edge_eV": 1.19, "share_on_the_guest": 0.52}, "lowest_empty_level": {"over_the_film's_valence_edge_eV": 3.72, "share_on_the_guest": 0.32}}}}, "+1": {"mean_from_its_crystal_eV": {"r²SCAN": 1.02, "r²SCAN+rVV10": 0.74, "PBEsol": 0.57}, "mean_from_the_free_atom_eV": {"r²SCAN": -1.52, "r²SCAN+rVV10": -2.05, "PBEsol": -2.53, "HSE06": -1.76, "DD-PBE0": -1.77}, "r²SCAN_lowest_sites": {"cell 1": {"charge_correction_in_that_eV": 0.05, "film's_bonds_changed": {"broken": {"La–O": 10}, "made": {"La–O": 8}}, "neighbours_Å": "O 1.99, O 2.18, O 2.43, La 3.12, La 3.54", "guest's_Bader_charge_e": 0.65, "cell's_moment_μB": 0, "highest_filled_level": {"over_the_film's_valence_edge_eV": 1.23, "share_on_the_guest": 0.46}, "lowest_empty_level": {"over_the_film's_valence_edge_eV": 3.53, "share_on_the_guest": 0.21}, "atoms_within_3.6_Å_of_the_guest_xyz": "O 0.08 -1.98 0.16; O -2.14 -0.18 0.35; O 2.42 0.24 -0.02; La -1.69 2.53 -0.67; La 2.10 0.08 2.43; O 0.53 3.38 0.02; La -2.26 0.55 2.56; O 1.25 -1.40 -2.97; La -0.30 0.36 -3.50"}}}, "+2": {"mean_from_its_crystal_eV": {"r²SCAN": 1.47, "r²SCAN+rVV10": 1.16, "PBEsol": 1.05}, "mean_from_the_free_atom_eV": {"r²SCAN": -1.07, "r²SCAN+rVV10": -1.63, "PBEsol": -2.05, "HSE06": -1.41, "DD-PBE0": -1.42}, "r²SCAN_lowest_sites": {"cell 1": {"charge_correction_in_that_eV": 0.24, "film's_bonds_changed": {"broken": {"La–O": 10}, "made": {"La–O": 9}}, "neighbours_Å": "O 1.93, O 2.18, O 2.18, La 3.19, La 3.45", "guest's_Bader_charge_e": 1.18, "cell's_moment_μB": 1.0, "guest's_Hirshfeld_moment_μB": 0.45, "highest_filled_level": {"over_the_film's_valence_edge_eV": 0.81, "share_on_the_guest": 0.42}, "lowest_empty_level": {"over_the_film's_valence_edge_eV": 1.94, "share_on_the_guest": 0.43}, "atoms_within_3.6_Å_of_the_guest_xyz": "O 0.02 -1.90 0.37; O 2.17 0.22 0.13; O -2.11 -0.03 0.54; La -1.79 2.60 -0.46; O 1.17 -1.29 -2.75; La 2.06 0.12 2.61; O 0.43 3.41 0.24; O -1.83 -1.48 -2.52; La -0.40 0.44 -3.40; La 2.28 2.60 -0.96"}}}, "+3": {"mean_from_its_crystal_eV": {"r²SCAN": 0.63, "r²SCAN+rVV10": 0.27, "PBEsol": 0.39}, "mean_from_the_free_atom_eV": {"r²SCAN": -1.91, "r²SCAN+rVV10": -2.52, "PBEsol": -2.71, "HSE06": -2.41, "DD-PBE0": -2.44}, "r²SCAN_lowest_sites": {"cell 1": {"charge_correction_in_that_eV": 0.27, "film's_bonds_changed": {"broken": {"La–O": 21}, "made": {"La–O": 18}}, "guest's_Bader_charge_e": 1.75, "cell's_moment_μB": 0, "atoms_within_3.6_Å_of_the_guest_xyz": "O -0.39 -0.71 1.76; O -1.42 1.31 -0.26; O -0.80 -1.40 -1.13; O 2.59 -0.61 2.03; O 2.50 -2.23 -0.51; La -1.23 1.57 -2.84; O 0.44 2.58 2.38; La 1.68 -2.70 1.64; La 0.98 -2.52 -2.35"}}}, "+4": {"mean_from_its_crystal_eV": {"r²SCAN": 2.96, "r²SCAN+rVV10": 2.57, "PBEsol": 2.57}, "mean_from_the_free_atom_eV": {"r²SCAN": 0.42, "r²SCAN+rVV10": -0.22, "PBEsol": -0.53, "HSE06": -0.22, "DD-PBE0": -0.24}, "r²SCAN_lowest_sites": {"cell 1": {"charge_correction_in_that_eV": 0.75, "film's_bonds_changed": {"broken": {"La–O": 42}, "made": {"La–O": 46}}, "neighbours_Å": "O 1.94, O 1.94, O 1.99, O 2.04, La 3.66", "guest's_Bader_charge_e": 2.2, "cell's_moment_μB": 1.0, "guest's_Hirshfeld_moment_μB": 0.31, "lowest_empty_level": {"over_the_film's_valence_edge_eV": 0.41, "share_on_the_guest": 0.32}}}}, "+5": {"mean_from_its_crystal_eV": {"r²SCAN": 1.95, "r²SCAN+rVV10": 1.55, "PBEsol": 1.86}, "mean_from_the_free_atom_eV": {"r²SCAN": -0.59, "r²SCAN+rVV10": -1.24, "PBEsol": -1.24, "HSE06": -1.49, "DD-PBE0": -1.51}, "r²SCAN_lowest_sites": {"cell 1": {"charge_correction_in_that_eV": 0.92, "film's_bonds_changed": {"broken": {"La–O": 17}, "made": {"La–O": 11}}, "neighbours_Å": "O 1.99, O 2.00, O 2.01, O 2.03, O 2.04, O 2.04", "guest's_Bader_charge_e": 2.99, "cell's_moment_μB": 0}}}}, "doubts": ["Some of these results are doubtful; see the notes after them."], "notes_on_the_results": {"doubts": ["At charge +3 in cell 1, a site that was lower only by the film's own settling was passed over.", "At charge +4 in cell 1, the film is close to its structure at another charge, which ends 0.49 eV lower in r²SCAN once the guest is taken out, and that gain isn't counted here either."]}, "run_times": ["the guest's starting places, by geometry alone: 11 s on 4 vCPUs (Intel Xeon).", "relaxations with a learned potential, and not DFT, 14 runs (106 atoms): 6 to 26 s each on one shared H100.", "relaxations at each charge, in r²SCAN at the searches' cutoff, in our DFT code (106 atoms): 30,225 s on 8 vCPUs (Intel Xeon).", "relaxations at each charge, in r²SCAN at the searches' cutoff, in our DFT code (106 atoms): 3,699 s on 4 vCPUs (AMD EPYC 9755).", "single points in r²SCAN, then r²SCAN+rVV10, then PBEsol, with the search for lower states, in our DFT code, 8 runs (105 to 106 atoms): 85 to 622 s each on 8 vCPUs (AMD EPYC, AMD EPYC 9755).", "single points in HSE06, then DD-PBE0, with the search for lower states, in our DFT code (105 atoms): 14 s on one H200.", "relaxations of the film with the guest taken out, in r²SCAN at the searches' cutoff, in our DFT code, 3 runs (105 atoms): 340 to 3,109 s each on 4 vCPUs (AMD EPYC 9755).", "single points in r²SCAN, with the search for lower states, in our DFT code, 3 runs (105 atoms): 122 to 696 s each on 8 vCPUs (AMD EPYC 9755, Intel Xeon 6975P-C).", "single points in HSE06, then DD-PBE0, with the search for lower states, in our DFT code, 7 runs (106 atoms): 18 to 51 s each on one H100.", "the free atom in r²SCAN, in our DFT code (1 atoms): 38 s on 8 vCPUs (AMD EPYC).", "the free atom in r²SCAN+rVV10, in our DFT code (1 atoms): 64 s on 8 vCPUs (AMD EPYC).", "the free atom in PBEsol, in our DFT code (1 atoms): 25 s on 8 vCPUs (AMD EPYC).", "the free atom in HSE06, in our DFT code (1 atoms): 30 s on 8 vCPUs (AMD EPYC).", "the free atom in DD-PBE0, in our DFT code (1 atoms): 46 s on 8 vCPUs (AMD EPYC).", "the guest's own crystal, relaxed in r²SCAN, in our DFT code (2 atoms): 23 s on 8 vCPUs (AMD EPYC).", "the guest's own crystal, relaxed in r²SCAN+rVV10, in our DFT code (2 atoms): 21 s on 8 vCPUs (AMD EPYC).", "the guest's own crystal, relaxed in PBEsol, in our DFT code (2 atoms): 15 s on 8 vCPUs (AMD EPYC)."]}